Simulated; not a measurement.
{"material": "PdBi₂ on GaN(000-1)", "family": "contacts to nitride semiconductors", "design": {"semiconductor": "GaN", "face": "(000-1)", "contact": "PdBi2"}, "name": "PdBi₂ on GaN(000-1)", "semiconductor": "GaN", "semiconductor_face": "(000-1)", "contact": "PdBi2", "contact_structure": "relaxed from COD 9012855", "contact_space_group": "C2/m", "spin": "none, so any magnetic order is left out", "terminating_element": null, "segregated_element": null, "method": "Periodic cells of alternating semiconductor and contact, each with two interfaces and its own orientation of the contact, which takes the strain. The learned potential PET-MAD chose each cell's endings and arrangement. Our DFT code then relaxed all but the semiconductor's middle in r²SCAN (PAW, 480 eV). A barrier joins r²SCAN's Fermi level to the bulk's HSE06 band edges through the electrostatic potential in that middle, with spin–orbit coupling in the valence edge. It is the named face's, and the interface energy is the mean of that face's and the opposite one's. The interface energy is against the bulk semiconductor and the strained contact, whose strain energy is the learned potential's, at the chemical potentials given, which are in the middle of any range that is left free, and against the pure element for any added atoms. That with no reservoir has each cell at the potentials that favour it least, of those that the two crystals allow. A relaxation has settled once its forces are under 0.12 eV/Å and the next step promises under 0.03 eV, or once they are under 0.35 eV/Å and two steps have gained under 0.03 eV.", "check_against_measurements": {"summary": "This method failed its comparison with measurements on such contacts. Against published electron barriers of 13 contacts on GaN and AlN, it was 1.16 eV off (root mean square), though studies of n-type and p-type layers differ by more than that among themselves. Within one study, the difference between two contacts was 1.00 eV off, which is worse than the 0.42 eV of predicting none. AlGaN₂, BN, most compounds and interface energies are unchecked. That comparison came before the search was made to favour stoichiometric faces, and a rerun of most of its cases was still worse than predicting none. The calculated gaps of GaN and AlN are 3.15 and 5.61 eV, against a measured 3.43 (Liu et al., MRS Proceedings) and 6.02 (Physical Review B 82, 075208, 2010). So these values are this method's, and aren't known to be a real contact's.", "properties": {}}, "notes": ["with one cell, the barrier is that of the arrangement found, and another search could give a different one", "on this polar face the barrier is rough, as the potential's slope in the semiconductor's middle is followed in a straight line to the face", "every interface is clean and at 0 K; the search lets the outer 3 to 4 Å of each crystal mix, which for a reactive metal can take up most or all of the contact, as that may be only 11 Å thick", "the search is short and can miss the lowest arrangement, and the barriers have no image lowering or band bending", "the k-mesh is shifted to leave out the zone's centre, so states at a band's very edge aren't sampled; a negative barrier means that the Fermi level lies in the band, and its size is rough", "VASP supplied the band edges' small steps from the k-mesh to the true extrema, and the spin–orbit shift", "in choosing the cells, any more or less N than a stoichiometric face has was priced at whichever end of the semiconductor's range of chemical potentials favours it least", "the search could add or remove outer atoms, so the element that meets the contact needn't be the one that usually ends this face"], "electron_barrier_eV": 1.88, "hole_barrier_eV": 1.28, "hse06_band_gap_eV": 3.15, "interface_energy_J_per_m2": 1.67, "interface_energy_with_no_reservoir_J_per_m2": 1.69, "values_are": "means over the cells", "cells_without_a_result": 0, "barrier_standard_error_eV": 0.27, "barrier_standard_error_is": "from the 0.27 eV by which such a contact's cells usually scatter", "chemical_potentials_against_the_elements_eV": {"Ga": -0.65, "N": -0.65, "Pd": -0.3, "Bi": -0.15}, "cells": [{"contact_face": "(100)", "contact_strains_percent": [-1.2, -3.4], "area_angstrom2": 70.4, "formula": "Bi31Ga72N72Pd16", "electron_barrier_eV": 1.88, "hole_barrier_eV": 1.28, "interface_energy_J_per_m2": 1.67, "rough_electron_barrier_at_the_opposite_face_eV": 0.61, "k_mesh": [6, 2, 1], "largest_force_eV_per_angstrom": 0.085, "relaxation_settled": true, "thickest_mixed_layer_angstrom": 0.0, "contact_atoms": 47, "contact_atoms_over_3.6_angstrom_from_the_semiconductors": 33, "structure_from_the_learned_potential": {"lattice_angstrom": [[4.783, 2.761, 0.0], [-6.377, 11.045, 0.0], [-3.712, 0.308, 40.854]], "species": ["Pd", "Pd", "Pd", "Pd", "Pd", "Pd", "Bi", "Bi", "Bi", "Bi", "Bi", "Bi", "Ga", "Ga", "Ga", "N", "Ga", "Ga", "N", "N", "N", "N", "N", "Ga", "Ga", "Ga", "N", "N", "Ga", "Ga", "Ga", "Ga", "N", "N", "Ga", "Ga", "Ga", "N", "N", "N", "N", "Ga", "N", "N", "Ga", "Ga", "Ga", "Ga", "Ga", "Ga", "Ga", "Ga", "N", "N", "N", "N", "N", "N", "N", "N", "Ga", "Ga", "Ga", "Ga", "Ga", "Ga", "Ga", "Ga", "N", "N", "N", "N", "N", "N", "N", "N", "Ga", "Ga", "Ga", "Ga", "Ga", "Ga", "Ga", "Ga", "N", "N", "N", "N", "N", "N", "N", "N", "Ga", "Ga", "Ga", "Ga", "Ga", "Ga", "Ga", "Ga", "N", "N", "N", "N", "N", "N", "N", "N", "Ga", "Ga", "Ga", "Ga", "Ga", "Ga", "Ga", "Ga", "N", "N", "N", "N", "N", "N", "N", "N", "Ga", "Ga", "Ga", "Ga", "Ga", "Ga", "Ga", "Ga", "N", "N", "N", "N", "N", "N", "N", "N", "Ga", "Ga", "Ga", "Ga", "Ga", "Ga", "Ga", "Ga", "N", "N", "N", "N", "N", "N", "N", "N", "Pd", "Pd", "Bi", "Bi", "Bi", "Bi", "Pd", "Pd", "Bi", "Bi", "Bi", "Bi", "Bi", "Bi", "Bi", "Bi", "Bi", "Pd", "Pd", "Pd", "Pd", "Pd", "Pd", "Bi", "Bi", "Bi", "Bi", "Bi", "Bi", "Bi", "Bi", "Bi", "Bi", "Bi", "Bi"], "cartesian_positions_angstrom": [[-5.346, 10.433, -15.365], [-3.196, 6.708, -15.362], [-1.007, 3.088, -15.424], [0.941, 6.649, -15.102], [3.053, 3.003, -15.1], [-1.161, 10.37, -14.94], [-3.729, 8.886, -13.508], [-1.14, 5.359, -13.674], [0.893, 1.84, -13.676], [2.184, 4.932, -13.255], [-2.217, 12.371, -13.122], [0.042, 8.448, -13.122], [-1.624, 2.738, -10.677], [1.567, 8.299, -10.705], [-1.588, 13.766, -10.703], [-0.018, 3.667, -10.125], [-3.144, 11.052, -10.64], [-1.562, 8.309, -10.636], [-3.154, 9.219, -10.04], [-1.611, 6.45, -10.09], [-4.779, 11.941, -10.092], [3.173, 3.642, -10.092], [1.556, 6.441, -10.093], [-0.042, 5.51, -10.772], [1.567, 2.724, -10.772], [-4.738, 8.303, -10.708], [-1.551, 11.948, -9.994], [0.011, 9.242, -9.994], [1.578, 6.441, -8.101], [3.182, 3.664, -8.101], [-1.598, 6.439, -8.088], [-4.784, 11.958, -8.09], [-0.008, 5.511, -7.492], [1.584, 2.755, -7.492], [-1.576, 11.96, -8.04], [0.008, 9.217, -8.04], [-3.177, 9.207, -8.05], [-4.766, 8.29, -7.434], [-1.603, 2.752, -7.507], [-3.188, 11.05, -7.461], [-1.587, 8.276, -7.461], [-0.006, 3.674, -8.117], [-0.002, 0.004, -7.472], [-3.184, 5.513, -7.472], [-4.776, 8.286, -5.475], [-3.189, 11.049, -5.49], [-3.183, 5.516, -5.498], [-1.59, 8.279, -5.489], [-1.596, 2.759, -5.519], [0.0, 5.517, -5.509], [-0.001, 0.006, -5.498], [1.591, 2.762, -5.51], [-1.594, 11.97, -4.879], [-4.784, 11.969, -4.882], [0.006, 9.2, -4.879], [-3.18, 9.207, -4.874], [1.594, 6.435, -4.889], [-1.591, 6.437, -4.882], [3.183, 3.683, -4.889], [-0.004, 3.678, -4.89], [-1.594, 11.965, -2.917], [-4.783, 11.965, -2.917], [0.0, 9.204, -2.917], [-3.188, 9.204, -2.917], [1.594, 6.443, -2.917], [-1.594, 6.443, -2.917], [3.188, 3.682, -2.917], [0.0, 3.682, -2.917], [-4.783, 8.284, -2.277], [-3.188, 11.045, -2.277], [-3.188, 5.522, -2.277], [-1.594, 8.284, -2.277], [-1.594, 2.761, -2.277], [0.0, 5.522, -2.277], [0.0, 0.0, -2.277], [1.594, 2.761, -2.277], [-4.783, 8.284, -0.32], [-3.188, 11.045, -0.32], [-3.188, 5.522, -0.32], [-1.594, 8.284, -0.32], [-1.594, 2.761, -0.32], [0.0, 5.522, -0.32], [0.0, 0.0, -0.32], [1.594, 2.761, -0.32], [-1.594, 11.965, 0.32], [-4.783, 11.965, 0.32], [0.0, 9.204, 0.32], [-3.188, 9.204, 0.32], [1.594, 6.443, 0.32], [-1.594, 6.443, 0.32], [3.188, 3.682, 0.32], [0.0, 3.682, 0.32], [-1.594, 11.965, 2.277], [-4.783, 11.965, 2.277], [0.0, 9.204, 2.277], [-3.188, 9.204, 2.277], [1.594, 6.443, 2.277], [-1.594, 6.443, 2.277], [3.188, 3.682, 2.277], [0.0, 3.682, 2.277], [-4.783, 8.284, 2.917], [-3.188, 11.045, 2.917], [-3.188, 5.522, 2.917], [-1.594, 8.284, 2.917], [-1.594, 2.761, 2.917], [0.0, 5.522, 2.917], [0.0, 0.0, 2.917], [1.594, 2.761, 2.917], [-4.781, 8.287, 4.872], [-3.185, 11.043, 4.876], [-3.191, 5.529, 4.872], [-1.596, 8.291, 4.876], [-1.594, 2.764, 4.867], [0.0, 5.529, 4.867], [0.003, -0.002, 4.872], [1.598, 2.762, 4.867], [-1.591, 11.962, 5.516], [-4.78, 11.965, 5.504], [-0.004, 9.212, 5.515], [-3.192, 9.204, 5.525], [1.594, 6.447, 5.498], [-1.595, 6.449, 5.504], [3.19, 3.683, 5.498], [0.003, 3.686, 5.492], [0.003, 3.687, 7.44], [-4.782, 11.963, 7.458], [-1.598, 6.45, 7.458], [3.195, 3.686, 7.451], [1.598, 6.451, 7.452], [-1.582, 11.958, 7.477], [-0.004, 9.224, 7.476], [-3.202, 9.2, 7.49], [-1.584, 2.77, 8.066], [1.594, 2.763, 8.075], [-0.002, 5.526, 8.075], [-3.194, 5.53, 8.078], [-1.593, 13.803, 8.078], [-3.189, 11.048, 8.106], [-1.595, 8.287, 8.106], [-0.001, 11.048, 8.167], [1.616, 2.78, 10.026], [0.023, 5.539, 10.027], [-1.588, 2.769, 10.032], [1.559, 8.276, 10.036], [-1.622, 13.787, 10.036], [-3.165, 11.073, 10.058], [-1.563, 8.297, 10.058], [-0.024, 11.036, 10.184], [1.612, 6.438, 10.607], [3.189, 3.707, 10.608], [1.574, 0.923, 10.631], [-1.607, 6.431, 10.632], [0.018, 3.696, 10.651], [-3.163, 9.224, 10.701], [-1.612, 11.988, 10.743], [0.005, 9.184, 10.744], [1.727, 6.342, 12.728], [3.165, 3.858, 12.729], [1.378, 0.816, 12.862], [-1.799, 6.31, 12.862], [0.197, 3.797, 12.891], [-2.756, 9.455, 12.924], [-1.923, 12.311, 12.947], [0.132, 8.754, 12.949], [-0.351, 10.848, 14.727], [3.531, 2.762, 15.143], [0.965, 7.204, 15.144], [-3.096, 9.251, 17.019], [0.92, 1.717, 16.894], [-1.235, 5.452, 16.894], [-1.792, 12.352, 17.924], [2.368, 5.04, 17.836], [0.241, 8.837, 17.926], [-4.15, 11.146, 18.864], [0.076, 3.712, 18.802], [-1.979, 7.394, 18.868], [-4.572, 8.407, 19.492], [-0.441, 0.953, 19.396], [-2.572, 4.651, 19.392], [-2.143, 9.82, 20.488], [2.051, 2.44, 20.433], [-0.036, 6.055, 20.419], [-5.567, 10.323, 21.378], [-1.305, 2.914, 21.286], [-3.393, 6.59, 21.347], [-3.362, 11.545, 23.608], [0.914, 4.163, 23.52], [-1.233, 7.897, 23.529], [-0.425, 0.9, 24.286], [-2.555, 4.644, 24.138], [-4.739, 8.378, 24.286]]}, "structure_relaxed_in_r2scan": {"lattice_angstrom": [[4.783, 2.761, 0.0], [-6.377, 11.045, 0.0], [-3.664, 0.326, 40.683]], "species": ["Pd", "Pd", "Pd", "Pd", "Pd", "Pd", "Bi", "Bi", "Bi", "Bi", "Bi", "Bi", "Ga", "Ga", "Ga", "N", "Ga", "Ga", "N", "N", "N", "N", "N", "Ga", "Ga", "Ga", "N", "N", "Ga", "Ga", "Ga", "Ga", "N", "N", "Ga", "Ga", "Ga", "N", "N", "N", "N", "Ga", "N", "N", "Ga", "Ga", "Ga", "Ga", "Ga", "Ga", "Ga", "Ga", "N", "N", "N", "N", "N", "N", "N", "N", "Ga", "Ga", "Ga", "Ga", "Ga", "Ga", "Ga", "Ga", "N", "N", "N", "N", "N", "N", "N", "N", "Ga", "Ga", "Ga", "Ga", "Ga", "Ga", "Ga", "Ga", "N", "N", "N", "N", "N", "N", "N", "N", "Ga", "Ga", "Ga", "Ga", "Ga", "Ga", "Ga", "Ga", "N", "N", "N", "N", "N", "N", "N", "N", "Ga", "Ga", "Ga", "Ga", "Ga", "Ga", "Ga", "Ga", "N", "N", "N", "N", "N", "N", "N", "N", "Ga", "Ga", "Ga", "Ga", "Ga", "Ga", "Ga", "Ga", "N", "N", "N", "N", "N", "N", "N", "N", "Ga", "Ga", "Ga", "Ga", "Ga", "Ga", "Ga", "Ga", "N", "N", "N", "N", "N", "N", "N", "N", "Pd", "Pd", "Bi", "Bi", "Bi", "Bi", "Pd", "Pd", "Bi", "Bi", "Bi", "Bi", "Bi", "Bi", "Bi", "Bi", "Bi", "Pd", "Pd", "Pd", "Pd", "Pd", "Pd", "Bi", "Bi", "Bi", "Bi", "Bi", "Bi", "Bi", "Bi", "Bi", "Bi", "Bi", "Bi"], "cartesian_positions_angstrom": [[-5.333, 10.354, -15.473], [-3.221, 6.756, -15.491], [-1.019, 3.08, -15.506], [1.01, 6.683, -15.037], [3.132, 3.045, -15.059], [-1.118, 10.373, -14.851], [-3.67, 8.898, -13.588], [-1.213, 5.368, -13.764], [0.867, 1.768, -13.788], [2.225, 4.942, -13.223], [-2.169, 12.385, -13.105], [0.073, 8.473, -13.106], [-1.613, 2.752, -10.716], [1.574, 8.303, -10.719], [-1.586, 13.783, -10.722], [-0.021, 3.67, -10.089], [-3.145, 11.073, -10.665], [-1.55, 8.302, -10.675], [-3.142, 9.231, -10.049], [-1.602, 6.447, -10.082], [-4.779, 11.96, -10.089], [3.176, 3.65, -10.084], [1.556, 6.447, -10.087], [-0.033, 5.498, -10.795], [1.56, 2.753, -10.796], [-4.732, 8.313, -10.73], [-1.544, 11.957, -9.99], [0.013, 9.253, -9.99], [1.576, 6.443, -8.12], [3.18, 3.668, -8.119], [-1.597, 6.441, -8.106], [-4.785, 11.966, -8.108], [-0.008, 5.515, -7.477], [1.584, 2.759, -7.478], [-1.574, 11.964, -8.057], [0.006, 9.222, -8.058], [-3.173, 9.213, -8.077], [-4.762, 8.296, -7.43], [-1.607, 2.755, -7.489], [-3.189, 11.054, -7.456], [-1.588, 8.279, -7.454], [-0.01, 3.677, -8.12], [-0.001, 0.009, -7.463], [-3.184, 5.517, -7.462], [-4.776, 8.288, -5.484], [-3.191, 11.049, -5.499], [-3.185, 5.517, -5.505], [-1.592, 8.28, -5.498], [-1.599, 2.759, -5.522], [-0.002, 5.518, -5.514], [-0.002, 0.007, -5.505], [1.589, 2.762, -5.515], [-1.594, 11.971, -4.873], [-4.784, 11.969, -4.874], [0.004, 9.203, -4.872], [-3.181, 9.209, -4.867], [1.592, 6.438, -4.879], [-1.592, 6.44, -4.874], [3.183, 3.683, -4.88], [-0.005, 3.679, -4.881], [-1.594, 11.965, -2.917], [-4.783, 11.965, -2.917], [0.0, 9.204, -2.917], [-3.188, 9.204, -2.917], [1.594, 6.443, -2.917], [-1.594, 6.443, -2.917], [3.188, 3.682, -2.917], [0.0, 3.682, -2.917], [-4.783, 8.284, -2.277], [-3.188, 11.045, -2.277], [-3.188, 5.522, -2.277], [-1.594, 8.284, -2.277], [-1.594, 2.761, -2.277], [0.0, 5.522, -2.277], [0.0, 0.0, -2.277], [1.594, 2.761, -2.277], [-4.783, 8.284, -0.32], [-3.188, 11.045, -0.32], [-3.188, 5.522, -0.32], [-1.594, 8.284, -0.32], [-1.594, 2.761, -0.32], [0.0, 5.522, -0.32], [0.0, 0.0, -0.32], [1.594, 2.761, -0.32], [-1.594, 11.965, 0.32], [-4.783, 11.965, 0.32], [0.0, 9.204, 0.32], [-3.188, 9.204, 0.32], [1.594, 6.443, 0.32], [-1.594, 6.443, 0.32], [3.188, 3.682, 0.32], [0.0, 3.682, 0.32], [-1.594, 11.965, 2.277], [-4.783, 11.965, 2.277], [0.0, 9.204, 2.277], [-3.188, 9.204, 2.277], [1.594, 6.443, 2.277], [-1.594, 6.443, 2.277], [3.188, 3.682, 2.277], [0.0, 3.682, 2.277], [-4.783, 8.284, 2.917], [-3.188, 11.045, 2.917], [-3.188, 5.522, 2.917], [-1.594, 8.284, 2.917], [-1.594, 2.761, 2.917], [0.0, 5.522, 2.917], [0.0, 0.0, 2.917], [1.594, 2.761, 2.917], [-4.786, 8.283, 4.88], [-3.188, 11.04, 4.883], [-3.195, 5.526, 4.879], [-1.599, 8.287, 4.883], [-1.598, 2.76, 4.875], [-0.004, 5.526, 4.874], [-0.001, -0.006, 4.879], [1.595, 2.757, 4.874], [-1.595, 11.96, 5.518], [-4.782, 11.961, 5.506], [-0.006, 9.208, 5.518], [-3.195, 9.202, 5.524], [1.59, 6.446, 5.497], [-1.598, 6.446, 5.504], [3.188, 3.678, 5.498], [0.001, 3.683, 5.488], [-0.005, 3.68, 7.442], [-4.789, 11.954, 7.467], [-1.608, 6.444, 7.465], [3.19, 3.678, 7.46], [1.59, 6.449, 7.458], [-1.589, 11.956, 7.487], [-0.008, 9.217, 7.486], [-3.207, 9.195, 7.496], [-1.594, 2.764, 8.057], [1.585, 2.755, 8.072], [-0.01, 5.519, 8.072], [-3.199, 5.525, 8.091], [-1.599, 13.799, 8.094], [-3.194, 11.041, 8.113], [-1.602, 8.282, 8.11], [-0.009, 11.043, 8.164], [1.602, 2.77, 10.026], [0.012, 5.525, 10.027], [-1.619, 2.752, 10.023], [1.544, 8.265, 10.065], [-1.637, 13.778, 10.07], [-3.168, 11.062, 10.073], [-1.571, 8.29, 10.069], [-0.05, 11.021, 10.18], [1.591, 6.425, 10.607], [3.167, 3.696, 10.606], [1.573, 0.914, 10.655], [-1.612, 6.425, 10.65], [-0.01, 3.675, 10.643], [-3.184, 9.205, 10.718], [-1.624, 11.979, 10.755], [-0.008, 9.177, 10.746], [1.683, 6.331, 12.745], [3.094, 3.859, 12.74], [1.54, 0.87, 12.881], [-1.663, 6.382, 12.877], [0.04, 3.685, 12.877], [-2.996, 9.281, 12.946], [-1.9, 12.377, 12.968], [0.154, 8.778, 12.956], [-0.682, 10.674, 14.916], [3.594, 2.885, 15.162], [1.047, 7.255, 15.164], [-3.124, 9.195, 16.751], [1.006, 1.776, 16.806], [-1.169, 5.509, 16.806], [-1.78, 12.406, 17.961], [2.446, 5.089, 17.84], [0.301, 8.831, 17.987], [-4.132, 11.072, 18.622], [0.121, 3.745, 18.662], [-2.024, 7.436, 18.681], [-4.577, 8.419, 19.615], [-0.346, 1.018, 19.455], [-2.473, 4.687, 19.464], [-2.144, 9.817, 20.328], [2.118, 2.42, 20.244], [-0.03, 6.12, 20.25], [-5.686, 10.297, 21.524], [-1.286, 2.906, 21.413], [-3.397, 6.575, 21.475], [-3.302, 11.572, 23.216], [1.025, 4.145, 23.266], [-1.159, 7.977, 23.279], [-0.346, 0.915, 24.243], [-2.477, 4.676, 24.083], [-4.636, 8.414, 24.203]]}}], "run_times": ["structure search with the learned potential PET-MAD (191 atoms): 844 s on 16 vCPUs (AMD EPYC).", "r²SCAN relaxation in our DFT code (191 atoms): 464 s on 16 vCPUs (AMD EPYC).", "r²SCAN single point in our DFT code (191 atoms): 1,186 s on 16 vCPUs (AMD EPYC)."]}